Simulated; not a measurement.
{"step": "N2H4* → NH2NH* + H*", "covered_by": "CH2CHCH2*, 2 in the cell, or 2.0 a nm²", "face": "Rh(111)", "about": "Part of a network of reactions for the thermal atomic layer deposition of Rh on itself. The slab was cut from the crystal at rev-vdW-DF2's lattice (a = 3.811 Å), and is 6.6 Å thick, with its lowest 50% of atoms held. In rev-vdW-DF2's tests of this slab with Cl, CO and an adatom, a finer k-mesh than the energies' moved an energy of adsorption by up to 0.01 eV (0.6%), a wider cell (where the site was the same) by 0.04 eV (2.1%), and more held layers by 0.06 eV (3.0%), where the percentages are of those energies' mean size. The clean slab has no moment in rev-vdW-DF2, but r²SCAN+rVV10 has a magnetic state that is 3 meV an atom lower, which isn't used.", "method": "Plane-wave PAW DFT in our DFT code. rev-vdW-DF2 made the structures and vibrations, from starts that learned potentials proposed, and r²SCAN+rVV10, optB88-vdW and RPBE are single points on those structures. optB88-vdW is close kin to rev-vdW-DF2, so their agreement shows little. RPBE has no dispersion, so it binds large fragments too weakly, to the slab and to each other. A star marks what is adsorbed. Energies are electronic, with no zero-point energy unless they say so. PET-MAD ran with D3 dispersion. The slab is Rh64, with its lowest 32 atoms held, in a cell of 1.01 nm² by 22.5 Å, with a dipole correction. Its k-mesh is 2×2 shifted for structures and 3×3 shifted for energies, which are extrapolated from a Gaussian smearing of 0.2 eV. Each energy had a search for lower electronic states. rev-vdW-DF2's also tested for a magnet, and the other methods have spin only where it found one. In a bond or a structure the slab's atoms are marked (s) and the layer's (l), and z is from the slab's highest atom under the layer alone. Atoms count as bonded within 1.22 times the sum of their covalent radii plus 0.1 Å, and hollows of different stacking aren't told apart. Wavenumbers are with the slab held still, so by the reduced mass the stretch of a bond to one of its atoms is too low, by up to about half where that atom is much the lighter. The layer is held still too, so the stretch of a heavy atom's bond to one of its light atoms can be several times too low. The layer's copies are spectators, and whatever the equation names is added to them. Every structure has that same count, which stay whole on the slab but are arranged anew, and its energy is taken against the layer alone, as its own search arranged it, which needn't be the lowest way. What is added can squeeze the spectators into the rest of a small cell, which can cost more than on a wide face at this coverage. Only a metal atom that is added, bare or in a complex, may bond to spectators, and not if one of its ligands is their like. Any other bond to one counts as another species, and so as another step. Whether such a layer would form, or last at a process's temperature, isn't tested here. Each reactant and product is at its lowest found, in a cell of its own with the whole layer.", "the_layer_alone_in_rev-vdW-DF2": {"copies_by_their_bonds": {"C to 1 Rh (×3)": 2}}, "search": "The learned potential PET-MAD began 18 scans and 40 guesses with the bonds half made, tried tops in 64 further arrangements of the spectators, and refined the lowest. DFT tried 3 of its lowest paths, and a lower one may exist. Moves between sites, of the spectators too, are taken to be faster than the step.", "known_errors": ["Against 15 barriers of small molecules on Ru, Rh, Ir and NiAl, derived from measurements (three are those of functionals that match molecular beams, one of them RPBE), the mean absolute error was 0.41 eV (46% of the mean size) in rev-vdW-DF2, 0.50 (55%) in r²SCAN+rVV10, 0.35 (39%) in optB88-vdW and 0.16 (18%) in RPBE. On average rev-vdW-DF2 put the 7 from the gas 0.56 eV (77%) too low, the 5 splittings on the surface 0.29 eV (31%) too low and the 3 recombinations 0.28 eV (22%) too high. In rev-vdW-DF2, 29 differences between them of over 0.2 eV (0.87 on average) were 58% off, and 86% had the right sign. So rev-vdW-DF2 missed our pass mark (0.2 eV and 25%, with differences under 50% off and 85% right in sign). RPBE met it. Trends between faces are barely tested. No measured case had a halogen, a precursor or a large ligand, or was on Mo or a silicide.", "That check is of clean faces. Among spectators only two values were checked, water's binding among O on Ru and CO's barrier to burning among O on Rh (with 0.44 of a layer, against the measured 0.5), and the mean absolute error was 0.18 eV (20% of the mean size) in rev-vdW-DF2, 0.33 (37%) in r²SCAN+rVV10, 0.18 (21%) in optB88-vdW and 0.27 (30%) in RPBE. These are too few for a pass.", "A lower arrangement may exist. A fragment that is no step's reactant has seldom had such a start.", "Of 161 random states and tops on covered faces, a search twice as long from another seed found one lower by over 0.1 eV for 29 (18%), by 1.12 eV at most, and only a higher one for 25. It found one for 1 of the 2 that had none.", "In 14 random cases with no spin in the narrower cells, VASP's r²SCAN+rVV10 gave the saddles' heights over their two ends within 0.008 eV of this program's on average (1.0% of their mean size), and 0.04 eV at worst."], "outcome": "The top is a saddle that was converged on DFT's forces, with a negative curvature along its mode. DFT relaxations from its two sides gave the structures before and after it. Those could stop at 0.05 eV/Å, so either may be a shelf and no true minimum.", "top_above_the_reactants_eV": {"covered": {"rev-vdW-DF2": 0.7, "r²SCAN+rVV10": 0.7, "optB88-vdW": 0.77}, "clean": {"rev-vdW-DF2": 0.83, "r²SCAN+rVV10": 0.88, "optB88-vdW": 0.86, "RPBE": 0.88}}, "top_above_the_free_molecule_eV": {"covered": {"rev-vdW-DF2": -0.49, "r²SCAN+rVV10": -0.66, "optB88-vdW": -0.45, "RPBE": 0.55, "range": "1.21 eV, 225% of their mean size (0.21 eV without RPBE)", "signs": "differ, but only by RPBE's"}, "clean": {"rev-vdW-DF2": -0.73, "r²SCAN+rVV10": -0.88, "optB88-vdW": -0.66, "RPBE": 0.28}}, "top_above_the_products_eV": {"covered": {"rev-vdW-DF2": 1.17, "r²SCAN+rVV10": 1.29, "optB88-vdW": 1.14, "RPBE": 1.09, "range": "0.20 eV, 17% of their mean size (0.15 eV without RPBE)"}, "clean": {"rev-vdW-DF2": 1.24, "r²SCAN+rVV10": 1.38, "optB88-vdW": 1.21, "RPBE": 1.16}}, "reaction_energy_eV": {"covered": {"rev-vdW-DF2": -0.46, "r²SCAN+rVV10": -0.59, "optB88-vdW": -0.37, "signs": "agree"}, "clean": {"rev-vdW-DF2": -0.4, "r²SCAN+rVV10": -0.5, "optB88-vdW": -0.35, "RPBE": -0.28}}, "rise_of_the_top_from_the_clean_face_eV": {"rev-vdW-DF2": 0.24, "r²SCAN+rVV10": 0.22, "optB88-vdW": 0.22, "RPBE": 0.27, "range": "0.05 eV, 21% of their mean size (0.02 eV without RPBE)", "signs": "agree"}, "rates": {"about": "By transition-state theory, at kT/h over the highest in free energy of the top and the two sides, with no tunnelling, diffusion or count of equivalent paths. Where two fragments meet, a constant is per site, and is to be multiplied by both coverages. The adsorbate's atoms vibrate harmonically on a rigid slab, with imaginary modes and those under 50 cm⁻¹ raised to that, which understates the entropy of what is loosely bound. They leave out the layer's own vibrations and the entropy of its arrangements.", "°C": [200, 300, 400], "forward": {"rev-vdW-DF2_zero_point_change_to_the_top_eV": -0.22, "rev-vdW-DF2_prefactor_over_the_top_at_300_°C_per_s": "5.2e+11", "log10_rate_constant_per_s": {"rev-vdW-DF2": [6.5, 7.4, 8.1], "r²SCAN+rVV10": [6.5, 7.5, 8.1], "optB88-vdW": [5.8, 6.8, 7.6], "RPBE": [3.8, 5.2, 6.2], "range": [2.7, 2.3, 1.9], "range_without_RPBE": [0.7, 0.7, 0.5]}}, "backward": {"rev-vdW-DF2_zero_point_change_to_the_top_eV": -0.07, "rev-vdW-DF2_prefactor_over_the_top_at_300_°C_per_s": "1.9e+13", "log10_rate_constant_per_s": {"rev-vdW-DF2": [1.5, 3.6, 5.1], "r²SCAN+rVV10": [0.2, 2.5, 4.2], "optB88-vdW": [1.8, 3.8, 5.3], "RPBE": [2.3, 4.3, 5.7], "range": [2.1, 1.8, 1.5], "range_without_RPBE": [1.6, 1.3, 1.1]}}, "from_the_gas": {"about": "Of an ideal gas that is trapped at every collision, and then either leaves or takes this step, on 15 sites a nm². It assumes a free way to where the path begins, which may be a ready hole in the layer, so the real chance may be orders of magnitude lower.", "collisions_per_site_and_s_at_10_Pa": [14000.0, 13000.0, 12000.0], "log10_chance_per_collision_if_the_way_in_is_free": {"rev-vdW-DF2": [0.0, 0.0, -0.1], "r²SCAN+rVV10": [0.0, 0.0, 0.0], "optB88-vdW": [0.0, -0.1, -0.2], "RPBE": [-8.8, -7.9, -7.3], "range": [8.8, 7.9, 7.3], "range_without_RPBE": [0.0, 0.1, 0.2]}}}, "in_rev-vdW-DF2": {"apart": {"N2H4*": "N to 1 Rh", "H*": "H to 3 Rh", "NH2NH*": "N to 2 Rh; N to 1 Rh"}, "along_the_path": {"before": {"eV_against_the_top_on_the_structures_mesh": -0.73, "parting_N4–H5_Å": 1.03, "bonded": "N to 1 Rh (×2)"}, "top": {"eV_against_the_top_on_the_structures_mesh": 0.0, "parting_N4–H5_Å": 1.55, "bonded": "N to 1 Rh (×2); H to 1 Rh"}, "after": {"eV_against_the_top_on_the_structures_mesh": -0.78, "parting_N4–H5_Å": 3.54, "bonded": "N to 1 Rh (×2); H to 3 Rh"}}, "at_the_top": {"bonds_to_the_slab_Å": {"N1–Rh(s)": [2.12], "N4–Rh(s)": [2.06], "H5–Rh(s)": [1.69]}, "own_bonds_Å": {"N1–H2": 1.03, "N1–H3": 1.03, "N1–N4": 1.44, "N4–H6": 1.03}, "bader_charge_e": -0.04, "bader_charges_e": {"N1": -0.65, "H2": 0.38, "H3": 0.38, "N4": -0.61, "H5": 0.12, "H6": 0.35}, "work_function_eV": {"the_layer_alone": 4.41, "with_it": 3.77}, "wavenumbers_cm-1": "848i 141 198 280 376 439 529 582 638 876 1036 1159 1167 1275 1528 3268 3284 3365", "to_the_nearest_spectators_Å": ["H2–H(l) 2.28", "H3–H(l) 3.41"], "structure_Å": "N1 0.00 0.00 1.92; H2 0.89 0.33 2.32; H3 -0.37 -0.80 2.45; N4 -0.98 1.05 1.84; H5 -2.19 0.25 1.31; H6 -0.87 1.72 2.62; Rh(s) 0.32 -0.57 -0.11; Rh(s) -1.00 1.76 -0.09; Rh(s) -2.42 -0.58 -0.15; H(l) 2.29 -1.47 2.36; H(l) 0.04 -4.18 2.35"}}, "doubts": ["The barrier to getting through the layer from the gas has no estimate here, and may be what limits this step."], "run_times": ["a search for a fragment's layers with the learned potential PET-MAD (136 atoms): 3,012 s on 16 vCPUs (AMD EPYC).", "anneals by molecular dynamics, and relaxations with a learned potential, and not DFT (80 atoms): 85 s on one shared H100.", "relaxations with a learned potential, and not DFT (80 atoms): 2 s on one shared H100.", "rev-vdW-DF2 relaxation of a slab in our DFT code, 5 runs (80 atoms): 67 to 110 s each on 16 vCPUs (AMD EPYC).", "rev-vdW-DF2 single point on a slab in our DFT code, with a search for lower electronic states, 4 runs (80 to 86 atoms): 34 to 1,005 s each on 16 vCPUs (AMD EPYC, Intel Xeon).", "a search for a fragment's poses with the learned potential PET-MAD (70 atoms): 148 s on 16 vCPUs (AMD EPYC).", "a search for a step's saddles with the learned potential PET-MAD, 2 runs (70 to 86 atoms): 1,057 to 1,880 s each on 16 vCPUs (AMD EPYC, Intel Xeon).", "a search for a fragment's poses among spectators with the learned potential PET-MAD (86 atoms): 431 s on 16 vCPUs (Intel Xeon).", "rev-vdW-DF2 search for a saddle and its ends in our DFT code, with the learned potential PET-MAD choosing the steps (86 atoms): 778 s on 16 vCPUs (AMD EPYC).", "r²SCAN+rVV10 single point on a slab in our DFT code, with a search for lower electronic states, 2 runs (80 to 86 atoms): 150 to 276 s each on 16 vCPUs (AMD EPYC).", "optB88-vdW single point on a slab in our DFT code, with a search for lower electronic states, 2 runs (80 to 86 atoms): 52 to 95 s each on 16 vCPUs (AMD EPYC).", "RPBE single point on a slab in our DFT code, with a search for lower electronic states, 2 runs (80 to 86 atoms): 37 to 62 s each on 16 vCPUs (AMD EPYC).", "rev-vdW-DF2 force constants of an adsorbate by finite differences in our DFT code (86 atoms): 680 s on 16 vCPUs (AMD EPYC)."]}